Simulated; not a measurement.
{"formula": "SrNb3Se6", "space_group": "P6_3/mcm", "property": "optical response and colour of a metal", "method": {"name": "r²SCAN+rVV10", "program": "dft", "known_error": "In our tests on 21 metals, its reflectance near 633 nm missed the measured one by 4 percentage points in the median, but by 19 to 28 in copper, TiN and AuAl₂, and in an earlier test by 38 in VN."}, "notes": ["The spectrum is that of independent particles, without local fields or spin–orbit coupling. The free electrons' damping isn't calculated, but taken as 0.1 eV. The transitions between bands are smeared by 0.1 eV, and their lifetimes, which would smooth peaks and dips, are left out.", "A reflectance is a flat surface's at normal incidence, and the colour is that of its mirror reflection in daylight. They and ε are means over polarisations. The film is free-standing and has that mean ε, and the sunlight is AM1.5G. The sphere is far smaller than the wavelength, and a value for a range is a mean over photon energy.", "The lowest plasmon is taken as the first energy at which ε₁ rises through zero with an ε₂ under 2, or under 5 if that zero is sharp. The strongest peak of energy loss can lie far higher."], "structure": {"cell": {"a": 6.051, "c": 15.607}, "sites": [["Sr", "2b", 0, 0, 0], ["Nb", "2a", 0, 0, 0.25], ["Nb", "4c", "1/3", "2/3", 0.25], ["Se", "12k", 0.3383, 0, 0.1441]], "relaxed_in": "r²SCAN+rVV10", "starting_structure": "a guess, made by putting other elements into another crystal's structure, and relaxing or resizing it with learned potentials"}, "values": {"unscreened_plasma_energy_of_free_electrons_eV": 1.94, "least_unscreened_plasma_energy_over_polarisations_eV": 1.18, "polarisation_of_plasmon_and_onset": "across c", "lowest_plasmon_eV": 0.67, "interband_onset_eV": null, "width_of_clear_window_above_plasmon_eV": 1.03, "reflectance_percent": {"450 nm": 37, "550 nm": 39, "633 nm": 35, "650 nm": 35}, "permittivity_at_633_nm": {"ε1": 15, "ε2": 5.4}, "interband_ε2": {"0.5 eV": 0.04, "0.75 eV": 0.0, "1 eV": 0.0, "1.25 eV": 0.02, "1.5 eV": 0.22, "2 eV": 5.8, "3 eV": 8.8, "5 eV": 10}, "colour_CIELAB": {"L*": 68, "a*": -3, "b*": 1, "C*": 3}, "sunlight_absorbed_by_an_opaque_piece_percent": 69, "daylight_through_a_10_nm_film_percent": 37, "width_of_hyperbolic_range_eV": 0.08, "absorption_of_a_small_sphere_in_water_um2_per_um3": {"400 to 700 nm": 8.4, "700 to 1350 nm": 0.35}, "mean_interband_ε2_from_800_to_2500_nm": 0.04}, "ground_state": {"method": "r²SCAN+rVV10", "program": "dft", "energy_above_hull_meV_per_atom": 0, "magnetic_order": "none"}, "notes_on_the_results": {"notes": ["The free electrons' plasma energy is 1.94 eV (2.2 across c and 1.2 along c). The plasmon is given for light polarised across c, where the crystal conducts best. With the transitions between bands, the lowest plasmon lies at 0.67 eV, where that polarisation's ε₁ rises through zero and ε₂, with the free electrons' part, is 1.6. By axis, the lowest plasmons are: 0.67 eV across c and 0.49 eV along c.", "Up to 8 eV, the mean ε₂ of the transitions between bands has local peaks of 12 at 2.3 eV and 12 at 4.2 eV. For light polarised across c, the ε₂ of the transitions between bands is already over 1 at 0.3 eV, the lowest energy that is looked at, so no onset is given. But it falls under 1 higher up. Counting only energies below 5 eV, it stays there longest from 0.33 eV, and that stretch ends at 1.70 eV. It stays under 1 from the plasmon up to 1.70 eV, which is a clear window of 1.03 eV.", "At 633 nm, by axis, ε is 18 + 7.6i across c and 8.6 + 1.0i along c. Depending on the polarisation, it reflects 41% across c and 24% along c, a contrast of 16 points by the unrounded values.", "Between 0.5 and 5 eV, a small sphere of it in water absorbs with its most prominent peak at 3.20 eV, where its cross-section for each volume is 45 μm² per μm³ and ε is −1.3 + 4.0i for the polarisation that absorbs most. The sphere's plasmon needs ε₁ near −3.5 and a small ε₂.", "From 0.53 eV to 0.61 eV the crystal is hyperbolic: ε₁ is negative for one polarisation and positive for another, and in both larger in size than ε₂. The loss matters least at 0.55 eV, where ε is −5.6 + 2.9i across c and 1.6 + 0.81i along c. Its lower end is set by the positive ε₁, and just beyond it ε is 0.88 + 0.96i along c. Its upper end is set by the negative ε₁, and just beyond it ε is −2.0 + 2.0i across c."]}, "run_times": {"this_property": ["r²SCAN+rVV10 single point with independent-particle optics (20 atoms, 147 k-points, 323 bands, k·p interpolation between the k-points): 87 s on 16 vCPUs (Intel Xeon)."]}}